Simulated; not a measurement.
{"formula": "Fe2BP3O12", "space_group": "P6_3/m", "property": "surface energy and band edges", "of": {"face": "(1 0 -1 1)", "termination": "O (out of FePO2), with O at 0.66 Å, FePO (out of FePO2) at 1.20 Å and O at 1.34 Å beneath it as cut"}, "method": {"name": "r²SCAN+U (U = 2.5 eV on Fe) on a slab, with HSE06 for the band edges that are marked so", "program": "dft", "known_error": "Magnets with a gap are untested, and on ten faces of other crystals ionisation energies were on average 0.8 eV too low in r²SCAN and 0.4 eV off in HSE06, and up to 1.7 and 1.1 too low. No slab in those tests had a U."}, "notes": ["The slab was started in the crystal's magnetic order, and no other was tried at the face.", "The band edges are the crystal's own, and leave out the face's states in the gap.", "The moments are sizes, for each element's outermost atoms, however deep those lie. Each is within a sphere whose radius is about 0.4 of its atom's shortest bond, so a change in that bond at the face changes the value by that alone.", "The cut isn't flat, but goes round some atoms.", "The cut breaks 7.3 Fe–O (2.11 Å) and 2.4 B–O (1.36 Å) bonds per nm², for the two new faces together.", "With a U, the d or f electrons at a face may have several states, and no other was sought.", "The slab is bare and stoichiometric. A learned potential (PET-OMat) chose its cut and starting positions, from which r²SCAN+U relaxed it, with its middle held. A reconstruction may have been missed.", "The remaining notes are on the crystal's structure and ground state.", "In our tests on oxides, the gap in r²SCAN with a U missed measured ones by 0.5 eV on average, and was about as often too wide as too narrow.", "r²SCAN+U can choose the wrong magnetic order, or give one to a crystal that really has none."], "caution": "Some of these results are doubtful; see the notes after them.", "structure": {"cell": {"a": 8.037, "c": 7.44}, "sites": [["Fe", "4f", "1/3", "2/3", 0.0485], ["B", "2a", 0, 0, 0.25], ["P", "6h", 0.3601, 0.0452, 0.25], ["O", "6h", 0.0577, 0.1903, 0.25], ["O", "6h", 0.1251, 0.5219, 0.25], ["O", "12i", 0.1629, 0.7298, 0.5798]], "relaxed_in": "r²SCAN+U (U = 2.5 eV on Fe)", "starting_structure": "a measured one from the Crystallography Open Database", "slab": {"atoms": 144, "thickness_A": 20.3, "surface_cell": {"a": 8.04, "b": 10.95, "gamma": 68.5}}}, "values": {"surface_energy_J_per_m2": 0.65, "ionisation_energy_eV": 7.87, "electron_affinity_eV": 4.88, "ionisation_energy_hse06_eV": 8.7, "electron_affinity_hse06_eV": 4.59, "gap_at_face_eV": 2.02, "filled_surface_states_above_valence_top_eV": 0.3, "empty_surface_states_below_conduction_bottom_eV": 0.68, "tensile_surface_stress_averaged_over_directions_N_per_m": 1.1, "outer_atoms_move_out_from_slab_middle_A": {"O": -0.83}, "moment_within_spheres_of_topmost_atoms_μB": {"Fe": 3.81}, "their_moment_within_spheres_in_the_crystal_μB": {"Fe": 4.02}}, "ground_state": {"method": "r²SCAN+U", "program": "dft", "energy_above_hull_meV_per_atom": 0, "magnetic_order": "antiferromagnetic"}, "notes_on_the_results": {"notes": ["Relaxing forms new B–O bonds of 1.40 Å in place of severed ones.", "It moves B atoms by up to 1.6 Å, so the values are of a face that has rearranged, and may no longer end as it was cut.", "Another cut of this face, which the learned potential puts about as low or lower, wasn't calculated to the end or failed a check."]}, "run_times": {"this_property": ["The learned potential PET-OMat, first guess at the structure, which DFT may not use (36 atoms): 16 s on 4 vCPUs (AMD EPYC).", "The learned potential PET-OMat, screening and relaxations of candidate slabs, 6 runs: from 10 s (at most 96 atoms) to 32 min (at most 200 atoms, 10 faces) on 16 vCPUs (AMD EPYC), summing to 51 min.", "r²SCAN+U relaxation in a fixed cell, 7 runs (4 k-points, spin-polarised, cell with vacuum): from 35 s (72 atoms, 8 steps) to 6.9 min (108 atoms, 16 steps) on 16 vCPUs, summing to 24 min.", "r²SCAN+U single point, 13 runs (spin-polarised): from 10 s (36 atoms, 36 k-points) to 4.3 min (216 atoms, 6 k-points, cell with vacuum) on 16 vCPUs (AMD EPYC), summing to 15 min.", "r²SCAN+U single point with band energies, 4 runs (spin-polarised): from 13 s (36 atoms, 3×3×3 k-mesh, bands at 1 k-point) to 9.2 min (216 atoms, 6 k-points, bands at 17 k-points, cell with vacuum) on 16 vCPUs (AMD EPYC), summing to 13 min.", "HSE06 single point with band energies (36 atoms, 3×3×3 k-mesh, bands at 2 k-points, spin-polarised): 1.7 min on 16 vCPUs (AMD EPYC).", "HSE06 single point, 3 runs (spin-polarised, cell with vacuum): from 3.0 min (72 atoms, 4 k-points) to 6.2 min (144 atoms, 2 k-points) on 16 vCPUs (AMD EPYC), summing to 14 min.", "Together these used 32 vCPU-hours.", "These runs were for 4 cuts of its faces together."]}}